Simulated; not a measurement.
{"formula": "Tl3Y2NpS6", "space_group": "C2/m", "property": "magnetic ground state among collinear orders", "method": {"name": "r²SCAN+rVV10", "program": "dft", "known_error": "On compounds of Ce, Yb and the actinides in our tests, it told rightly whether a magnet has a net moment or is an antiferromagnet in 29 of 41, and gave moments to 30 of 43 that have no magnetic order."}, "notes": ["The moments are spins alone, and a site's is that within a sphere whose radius is about 0.4 of its atom's shortest bond.", "The values with spin–orbit coupling rest on a further run, with no atom moved and the spins started along c. All the others leave it out. A small change in an actinide's spin doesn't show that the coupling matters little.", "A partly filled 5f shell has several states in r²SCAN, and a calculation can end in one that is up to 0.1 eV per atom above the lowest, with another gap and another ranking of the magnetic orders.", "The moments on neptunium are the spins alone, without the orbital moment, which opposes the spin and is usually as large or larger. The real moments on neptunium, and their order, may be quite different, or they may vanish.", "The fillings of the 5f orbitals in these states weren't compared, so some of the difference between them may not be a coupling of the spins.", "r²SCAN puts the filled 5f levels of neptunium too high and the empty ones too low, so the real gap may be much wider than r²SCAN's.", "With spin–orbit coupling a gap in r²SCAN+rVV10 is usually too narrow, so it needn't be nearer the real one than the gap without."], "caution": "Some of these results are doubtful; see the notes after them.", "values": {"magnetic_order": "antiferromagnetic", "kind_of_order_is_decided_in_this_method": true, "net_moment_μB_per_formula_unit": 0.0, "site_moments_μB": {"Np": [3.59, -3.59]}, "with_spin_orbit": {"sizes_of_spin_moments_μB": {"Np": 3.44}}, "without_it_on_the_same_k_points": {"sizes_of_spin_moments_μB": {"Np": 3.59}}, "list_of_orders": [{"order": "the ground state's order (spins opposed in 2/3 of the Np–Np pairs at 6.99 Å and none at 7.80 Å)", "energy_meV_per_magnetic_atom": -19.6}, {"order": "spins opposed in 2/3 of the Np–Np pairs at 6.99 Å and all at 7.80 Å", "energy_meV_per_magnetic_atom": -19.3}, {"order": "spins opposed in none of the Np–Np pairs at 6.99 Å and all at 7.80 Å", "energy_meV_per_magnetic_atom": -2.1}, {"order": "parallel spins", "energy_meV_per_magnetic_atom": 0}]}, "structure": {"cell": {"a": 6.995, "b": 12.112, "c": 7.785, "beta": 107.41}, "sites": [["Tl", "2a", 0, 0, 0], ["Tl", "4g", 0, 0.3343, 0], ["Y", "4h", 0, 0.1667, 0.5], ["Np", "2d", 0, 0.5, 0.5], ["S", "4i", 0.2272, 0, 0.7001], ["S", "8j", 0.2368, 0.3302, 0.7013]], "relaxed_in": "r²SCAN+rVV10", "starting_structure": "a calculated one from the Alexandria database"}, "ground_state": {"method": "r²SCAN+rVV10", "program": "dft", "energy_above_hull_meV_per_atom": 4}, "notes_on_the_results": {"notes": ["By their coarse meshes of k-points, the list's energies can be several meV off.", "Spins are opposed in 2/3 of the Np–Np pairs at 6.99 Å and in none at 7.79 Å. The spins form alternating (110) layers, 5.8 Å apart. With its spins parallel, the net moment is 4.00 μB per formula unit, which counts the spin outside the spheres too.", "This is the lowest state found from six collinear starts. The list's distances and energies, per Np, are from rougher runs with fewer k-points, on the structure relaxed from parallel spins. With the two compared states relaxed and with the full k-points, this state lies 22 meV per Np below parallel spins. The list leaves out further states, from −4.7 up."]}}